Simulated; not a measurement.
{"formula": "Ti2GeC", "space_group": "R-3m", "property": "band gap", "method": {"name": "HSE06, without phonons or spin–orbit coupling", "program": "dft", "known_error": "In our tests HSE06 closed several narrow gaps, of up to 0.3 eV, and an optical one of 0.75 eV. A zero can also be false where the real crystal has a lower symmetry."}, "caution": "The crystal's structure or ground state is in some doubt; see the notes after the results.", "structure": {"cell": {"a": 3.092, "c": 19.466}, "sites": [["Ti", "6c", 0, 0, 0.2255], ["Ge", "3a", 0, 0, 0], ["C", "3b", 0, 0, 0.5]], "relaxed_in": "r²SCAN", "starting_structure": "a calculated one from the Alexandria database"}, "values": {"band_gap_eV": 0.0}, "measured": ["Measured on Ti2GeC (MAX phase): band gap 0 eV (metallic, no gap)."], "ground_state": {"method": "r²SCAN", "program": "dft", "energy_above_hull_meV_per_atom": 74, "band_gap_eV": 0.0, "magnetic_order": "none"}, "notes_on_the_results": {"notes": ["The remaining notes are on the crystal's structure and ground state.", "The crystal lies 74 meV per atom above another structure of this formula, one from the Materials Project in space group P6_3/mmc."]}, "run_times": {"this_property": ["HSE06 single point with band energies (4 atoms, 432 k-points, bands at 7 k-points): 17 s on 16 vCPUs (Intel Xeon)."]}}